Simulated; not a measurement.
{"material": "Cd(0001) on BaF₂(111) (fluorite structure)", "family": "metal films on oxides and halides", "design": {"metal": "Cd(0001)", "substrate": "BaF2(111)"}, "interface": "Cd(0001) on BaF₂(111) (fluorite structure)", "metal_structure": "hcp", "model": "A clean film on a clean face, at 0 K. It is strained to a common cell with at least six of its atoms to a layer, and never to a smaller one or a multiple of that, even where the two lattices match, so it usually meets the face at many different sites. The work of adhesion is the work to part them, or twice the metal's surface energy if that is less. The contact angle follows from it by the Young–Dupré equation.", "method": "r²SCAN+rVV10 with PAW at 450 eV, in the DFT code. The learned potential PET-MAD searched for the face's reconstruction and the film's placing, and DFT relaxed the lowest that it found, with the ceramic's lower half held and the film's outer layers rigid. There is no dipole correction. Each material's crystal and surface energy, and an insulator's band edges, were calculated once beforehand, and aren't among this design's timed runs.", "check_against_measurements": {"summary": "The work of adhesion was compared with published wetting, mostly read at second hand (Harding 1970, Ogino 1973, Li 1992, Gladkikh 2015, and others). Nearly all is of liquid drops, whose works were divided by 0.78, the median ratio of the liquids' measured tensions to the calculated surface energies. On 46 pairs, changes were 0.73 J/m² off, against 0.84 for predicting none, but changes of substrate alone were no better than predicting none, and Fe, Co and Ni on silica came out about 1 J/m² too low. So the least change is supported only for a change of metal. A single contact angle, fitted to all pairs, does better, at 0.60. Pairs that reacted in the laboratory were left out, though some are allowed here, such as Ti on MgO. The angle was not scored, and the height and the barrier are unchecked. Three pairs that were found later, on Y₂O₃ and BaTiO₃, were missed by 0.4 to 0.6 J/m², and leave those figures nearly as they are. Only 16 of the listed crystals were compared, so the rest are unchecked, as are films of Sb, Bi and compounds.", "properties": {"work of adhesion": {"bar": "missed, with an error in a change of 0.73 J/m² where at most 0.45 was allowed, and 73% of signs right where 80% were needed", "least_change_taken_as_resolved": "0.8 J/m²"}}, "failed": {"a work of adhesion's change between two substrates": "an error in a change of 0.68 J/m², against a bar of 0.45 and 0.60 for predicting no change"}}, "work_of_adhesion_J_per_m2": 0.38, "work_to_part_J_per_m2": 0.38, "work_to_part_before_sides_relax_J_per_m2": 0.44, "work_to_part_by_PET_MAD_J_per_m2": 0.23, "given_back_as_sides_relax_J_per_m2": {"film": 0.04, "ceramic": 0.01}, "contact_angle_degrees": 99, "metal_surface_energy_J_per_m2": 0.46, "ceramic_surface_energy_mean_of_both_faces_J_per_m2": 0.43, "first_layer_above_highest_ceramic_atom_angstrom": 2.84, "first_layer_to_nearest_ceramic_atom": {"Cd–F": {"least_angstrom": 2.61, "mean_angstrom": 3.3, "film_atoms": 9, "film_atoms_near_the_least": 3, "near_means_within_angstrom": 0.35}, "Cd–Ba": {"least_angstrom": 3.83, "mean_angstrom": 4.04, "film_atoms": 9, "film_atoms_near_the_least": 6, "near_means_within_angstrom": 0.35}}, "in_the_top_angstrom_of_a_cell_of_the_bare_face": "1 F and 1 Ba", "area_angstrom2": 65.8, "film_principal_strains": [-0.0217, -0.0217], "angle_as_laid_between_film_shortest_in_plane_bond_and_face_shortest_repeat_degrees": 0.0, "k_mesh": [4, 4, 1], "electron_barrier_with_HSE06_edges_eV": 3.03, "ceramic_HSE06_gap_on_its_mesh_eV": 8.87, "barrier_range_over_the_middle_atoms_eV": 0.17, "barrier_definition": "The bulk's HSE06 conduction edge, lined up on the electrostatic potential at the slab's middle atoms, less the slab's r²SCAN+rVV10 Fermi level. The range is the span of those atoms' line-ups. That span is between single sites of a thin, relaxed slab, and isn't the mean's error. In 173 test designs the innermost atoms alone moved the mean by at most about 0.25 eV.", "bulk_HSE06_and_r2SCAN_edges_seconds_on_16_CPUs": 5, "structure_relaxed_by_PET_MAD": {"cell_angstrom": [[4.357, 7.546, 0.0], [-8.714, 0.0, 0.0], [0.0, 0.0, 31.567]], "elements": ["F", "F", "F", "F", "Ba", "Ba", "Ba", "Ba", "F", "F", "F", "F", "F", "F", "F", "F", "Ba", "Ba", "Ba", "Ba", "F", "F", "F", "F", "F", "F", "F", "F", "Ba", "Ba", "Ba", "Ba", "F", "F", "F", "F", "Cd", "Cd", "Cd", "Cd", "Cd", "Cd", "Cd", "Cd", "Cd", "Cd", "Cd", "Cd", "Cd", "Cd", "Cd", "Cd", "Cd", "Cd", "Cd", "Cd", "Cd", "Cd", "Cd", "Cd", "Cd", "Cd", "Cd", "Cd", "Cd", "Cd", "Cd", "Cd", "Cd", "Cd", "Cd", "Cd"], "positions_angstrom": [[0.006, 2.515, 5.5], [2.184, 6.288, 5.5], [-4.351, 2.515, 5.5], [-2.173, 6.288, 5.5], [-2.176, 1.257, 6.322], [0.002, 5.03, 6.322], [-6.533, 1.257, 6.322], [-4.355, 5.03, 6.322], [-4.351, 0.0, 7.232], [-2.172, 3.774, 7.232], [-8.708, 0.0, 7.232], [-6.529, 3.774, 7.232], [-2.177, 1.259, 8.972], [0.002, 5.032, 8.972], [-6.534, 1.259, 8.972], [-4.355, 5.032, 8.972], [-4.357, 0.0, 9.886], [-2.178, 3.773, 9.886], [0.0, 0.0, 9.886], [2.178, 3.773, 9.886], [-0.002, 2.521, 10.869], [2.181, 6.29, 10.794], [-4.349, 2.52, 10.87], [-2.174, 6.284, 10.868], [-0.003, 7.554, 12.592], [-2.176, 3.775, 12.653], [-4.345, 7.552, 12.591], [-6.53, 3.767, 12.592], [0.014, 2.513, 13.505], [2.182, 6.29, 13.371], [-4.367, 2.51, 13.506], [-2.173, 6.301, 13.506], [-2.17, 1.193, 14.42], [0.071, 5.07, 14.433], [-6.537, 1.255, 14.36], [-4.41, 5.07, 14.424], [-6.497, 8.06, 16.808], [-0.65, 7.977, 17.433], [-8.007, 5.448, 16.83], [-3.615, 7.983, 17.367], [-2.141, 5.489, 17.65], [-5.038, 10.505, 17.648], [-4.987, 5.449, 16.814], [0.762, 10.508, 17.65], [-2.138, 10.555, 17.445], [0.786, 8.815, 20.388], [-2.127, 8.833, 20.279], [-0.655, 6.322, 20.377], [-5.037, 8.815, 20.378], [-3.599, 6.324, 20.377], [2.23, 11.35, 20.419], [-6.483, 6.319, 20.044], [-0.686, 11.365, 20.395], [-3.566, 11.364, 20.378], [-6.479, 7.994, 23.281], [-0.67, 7.994, 23.281], [-7.931, 5.479, 23.281], [-3.574, 7.994, 23.281], [-2.122, 5.479, 23.281], [-5.026, 10.51, 23.281], [-5.026, 5.479, 23.281], [0.783, 10.51, 23.281], [-2.122, 10.51, 23.281], [0.783, 8.833, 26.066], [-2.122, 8.833, 26.066], [-0.669, 6.317, 26.066], [-5.026, 8.833, 26.066], [-3.574, 6.317, 26.066], [2.235, 11.348, 26.066], [-6.479, 6.317, 26.066], [-0.669, 11.348, 26.066], [-3.574, 11.348, 26.066]]}, "structure_relaxed_by_DFT": {"cell_angstrom": [[4.357, 7.546, 0.0], [-8.714, 0.0, 0.0], [0.0, 0.0, 31.567]], "elements": ["F", "F", "F", "F", "Ba", "Ba", "Ba", "Ba", "F", "F", "F", "F", "F", "F", "F", "F", "Ba", "Ba", "Ba", "Ba", "F", "F", "F", "F", "F", "F", "F", "F", "Ba", "Ba", "Ba", "Ba", "F", "F", "F", "F", "Cd", "Cd", "Cd", "Cd", "Cd", "Cd", "Cd", "Cd", "Cd", "Cd", "Cd", "Cd", "Cd", "Cd", "Cd", "Cd", "Cd", "Cd", "Cd", "Cd", "Cd", "Cd", "Cd", "Cd", "Cd", "Cd", "Cd", "Cd", "Cd", "Cd", "Cd", "Cd", "Cd", "Cd", "Cd", "Cd"], "positions_angstrom": [[0.006, 2.515, 5.5], [2.184, 6.288, 5.5], [-4.351, 2.515, 5.5], [-2.173, 6.288, 5.5], [-2.176, 1.257, 6.322], [0.002, 5.03, 6.322], [-6.533, 1.257, 6.322], [-4.355, 5.03, 6.322], [-4.351, 0.0, 7.232], [-2.172, 3.774, 7.232], [-8.708, 0.0, 7.232], [-6.529, 3.774, 7.232], [-2.177, 1.259, 8.972], [0.002, 5.032, 8.972], [-6.534, 1.259, 8.972], [-4.355, 5.032, 8.972], [-4.357, 0.0, 9.886], [-2.178, 3.773, 9.886], [0.0, 0.0, 9.886], [2.178, 3.773, 9.886], [-0.004, 2.519, 10.818], [2.179, 6.289, 10.755], [-4.352, 2.518, 10.818], [-2.177, 6.284, 10.819], [0.003, 7.548, 12.536], [-2.177, 3.774, 12.574], [-4.354, 7.547, 12.537], [-6.531, 3.774, 12.536], [0.01, 2.514, 13.477], [2.181, 6.289, 13.366], [-4.361, 2.512, 13.476], [-2.174, 6.297, 13.477], [-2.174, 1.212, 14.278], [0.047, 5.058, 14.278], [-6.532, 1.259, 14.186], [-4.395, 5.057, 14.279], [-6.494, 8.025, 16.787], [-0.672, 7.983, 17.216], [-7.975, 5.456, 16.811], [-3.599, 7.983, 17.194], [-2.138, 5.472, 17.358], [-5.043, 10.504, 17.356], [-5.008, 5.453, 16.784], [0.77, 10.504, 17.354], [-2.135, 10.517, 17.214], [0.776, 8.815, 20.039], [-2.136, 8.826, 20.076], [-0.667, 6.312, 20.011], [-5.045, 8.814, 20.015], [-3.601, 6.313, 20.023], [2.224, 11.343, 20.102], [-6.49, 6.313, 20.01], [-0.689, 11.355, 20.036], [-3.578, 11.356, 20.015], [-6.497, 7.987, 22.797], [-0.688, 7.987, 22.797], [-7.95, 5.471, 22.797], [-3.593, 7.987, 22.797], [-2.14, 5.471, 22.797], [-5.045, 10.502, 22.797], [-5.045, 5.471, 22.797], [0.764, 10.502, 22.797], [-2.14, 10.502, 22.797], [0.764, 8.825, 25.583], [-2.14, 8.825, 25.583], [-0.688, 6.31, 25.583], [-5.045, 8.825, 25.583], [-3.593, 6.31, 25.583], [2.216, 11.341, 25.583], [-6.497, 6.31, 25.583], [-0.688, 11.341, 25.583], [-3.593, 11.341, 25.583]]}, "run_times": ["search of a film's placings with PET-MAD (72 atoms): 48 s on 16 vCPUs (AMD EPYC).", "r²SCAN+rVV10 relaxation of a slab, 5 runs (36 to 72 atoms): 28 to 1,044 s each on 16 vCPUs (AMD EPYC, Intel Xeon).", "r²SCAN+rVV10 levels of a slab (72 atoms): 92 s on 16 vCPUs (Intel Xeon)."]}